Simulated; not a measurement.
{"formula": "RaSi2O2N2", "space_group": "Pbcn", "property": "relaxed structure and formation energy", "method": {"name": "r²SCAN", "program": "dft", "known_error": "On compounds other than oxides and halides in our tests, it missed measured formation enthalpies by 0.06 eV per atom and volumes by 1.6% on average."}, "notes": ["A learned potential took the relaxation's first steps, and DFT finished it. No distortion of lower symmetry was looked for, except any that an order of spins or orbitals brings, so the crystal may be unstable against one.", "The values with spin–orbit coupling rest on a further run, with no atom moved. All the others leave it out.", "The hull is built from a list of measured and predicted phases of these elements, in the same method. Most of those were relaxed by a learned potential and then loosely by DFT, which in a few left the potential's cell as it was.", "The formation energy is relative to bcc Ra, diamond Si, O₂ molecules and N₂ molecules.", "Our list of phases has no other structure of this formula, so none was compared.", "Nearly all the compounds of Ra from which the hull is built are copies of like elements' compounds, so a missing competing phase is likelier than usual.", "Radium has no stable isotope, so this crystal is radioactive.", "The gap in r²SCAN is typically 20 to 30% too narrow, by our tests."], "structure": {"cell": {"a": 14.582, "b": 5.412, "c": 4.886}, "sites": [["Ra", "4c", 0, 0.2444, 0.25], ["Si", "8d", 0.2016, 0.3415, 0.7014], ["O", "8d", 0.0953, 0.2713, 0.7508], ["N", "8d", 0.2238, 0.3706, 0.3504]], "relaxed_in": "r²SCAN", "before_relaxation": {"source": "a guess, made by putting other elements into another crystal's structure, with its cell estimated from like compounds, by learned potentials and a fit to DFT's volumes", "space_group": "Pbcn", "cell": {"a": 14.549, "b": 5.438, "c": 4.946}, "sites": [["Ra", "4c", 0, 0.2295, 0.25], ["Si", "8d", 0.2024, 0.3413, 0.7192], ["O", "8d", 0.095, 0.2717, 0.7594], ["N", "8d", 0.2258, 0.3741, 0.3722]]}}, "values": {"formation_energy_eV_per_atom": -2.239, "energy_above_hull_meV_per_atom": 0, "cohesive_energy_eV_per_atom": 5.96, "band_gap_eV": 3.98, "gap_is_direct": true, "least_direct_gap_eV": 3.98, "density_g_per_cm3": 5.89, "volume_Å3_per_atom": 13.77, "magnetic_order": "none", "formation_energy_with_spin_orbit_eV_per_atom": -2.238, "band_gap_with_spin_orbit_eV": 4.01, "least_direct_gap_with_spin_orbit_eV": 4.01, "dimensions_of_bonding": 3, "is_polar": false, "nearest_neighbours_Å": {"Si–O": 1.61, "Si–N": 1.74, "Ra–O": 2.81}, "neighbours": {"Ra": "8 O at 2.81 to 3.12 Å and 2 N at 3.37 Å", "Si": "1 O at 1.61 Å and 3 N (1 at 1.74 and 2 at 1.75 Å) [SiON₃ tetrahedron]", "O": "1 Si at 1.61 Å and 4 Ra at 2.81 to 3.12 Å", "N": "3 Si (1 at 1.74 and 2 at 1.75 Å) and 1 Ra at 3.37 Å"}, "shortest_distances_of_other_pairs_Å": {"Si–Si": 2.99, "Ra–Ra": 3.6, "Ra–Si": 3.7}, "lowest_mixture_of_other_formulas": [{"formula": "RaSi6ON8", "space_group": "Imm2", "share_of_atoms": 0.49, "formation_energy_eV_per_atom": -1.534, "structure_is_by_analogy": true}, {"formula": "Ra2SiO4", "space_group": "Pnma", "share_of_atoms": 0.286, "formation_energy_eV_per_atom": -3.162, "structure_is_by_analogy": true}, {"formula": "Ra3Si6O9N4", "space_group": "P3", "share_of_atoms": 0.225, "formation_energy_eV_per_atom": -2.593, "structure_is_by_analogy": true}], "energy_above_that_mixture_meV_per_atom": -2}, "notes_on_the_results": {"notes": ["Through its 8 O and 2 N, Ra shares faces with 4 Ra, edges with 4 Ra and 4 Si, and corners with 6 Si. Through its 1 O and 3 N, Si shares edges with 2 Ra, and corners with 3 Ra and 6 Si (Si–N–Si 117 to 122°).", "The relaxed crystal is itself among the listed phases, one built by analogy with a form of BaSi₂O₂N₂.", "No moments survive from a start with parallel spins.", "The band gap is direct, at Γ."]}, "run_times": {"relaxation_and_ground_state": ["The learned potential PET-MAD, first guess at the structure, which DFT may not use (28 atoms): 9 s on 4 vCPUs (Intel Xeon).", "r²SCAN single point, 2 runs (28 atoms): 29 s (18 k-points) and 1.7 min (36 k-points, spin-polarised) on 4 vCPUs (Intel Xeon).", "r²SCAN single point (28 atoms, 100 k-points): 20 s on 16 vCPUs (Intel Xeon).", "r²SCAN relaxation (28 atoms, 36 k-points, 8 steps): 83 s on 16 vCPUs (Intel Xeon).", "r²SCAN single point with band energies (28 atoms, 32 k-points, bands at 76 k-points): 29 s on 16 vCPUs (Intel Xeon).", "r²SCAN single point with band energies (28 atoms, 32 k-points, bands at 5 k-points): 23 s on 4 vCPUs (Intel Xeon).", "r²SCAN+SOC single point with band energies (28 atoms, 18 k-points, bands at 10 k-points): 3.1 min on 16 vCPUs (Intel Xeon).", "Together these used 96 vCPU-minutes."]}}